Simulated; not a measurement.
{"series": "Dopants on 2% of the Mo sites of 2H-MoTe₂ (2.6×10²⁰ cm⁻³)", "what_changes": "the dopant", "about": "These values are gathered from the members' own records, and the series may have further members that aren't given here. A pair of members is compared in the methods that have both. The methods disagree on it if two put it in opposite orders, each by more than any stated margin, and it's otherwise too close to tell if one is within that margin. Signs are counted likewise. A percentage is null where the mean size is within the margin. Agreement between methods doesn't show that they're right.", "quantities": [{"quantity": "free electrons for each dopant, with holes negative", "methods_and_checks": ["Plane-wave PAW calculations in VASP 6.6.1 (our patched build) of ordered supercells with the undoped lattice, on r²SCAN's structures (with rVV10 in a layered host), with no spin–orbit coupling. Our own script unfolds their bands onto the host's."], "members": [{"member": "V", "note": "In r²SCAN and LAK it mixes so much with the band that its mass is rough.", "r²SCAN": -1.0, "LAK": -1.0}, {"member": "Nb", "r²SCAN": -1.0, "TASK": -1.0, "LAK": -1.0}, {"member": "Ta", "r²SCAN": -1.0, "TASK": -1.0, "LAK": -1.0}, {"member": "Re", "note": "It lowers its site's symmetry to the point group mm2. Another site or form lies close, and the other methods might prefer it. In r²SCAN, TASK and LAK it has a moment. In r²SCAN, TASK and LAK other states lie between the host's edges, so the cell's own gap is narrower.", "r²SCAN": 0.0, "TASK": 0.0, "LAK": 0.0}], "agreement": {"margin": 0.15, "all methods": {"on_each_member's_sign": {"agree": 3, "disagree": 0, "too_close_to_tell": 1}, "on_each_pair's_order": {"agree": 3, "disagree": 0, "too_close_to_tell": 3}}, "LAK against r²SCAN": {"on_each_member's_sign": {"agree": 3, "disagree": 0, "too_close_to_tell": 1}, "on_each_pair's_order": {"agree": 3, "disagree": 0, "too_close_to_tell": 3}, "mean_difference": 0.0, "mean_absolute_difference_as_percent_of_the_mean_size": 0.0, "mean_absolute_difference_in_changes_between_members_as_percent_of_their_mean_size": 0.0}, "TASK against r²SCAN": {"on_each_member's_sign": {"agree": 2, "disagree": 0, "too_close_to_tell": 1}, "on_each_pair's_order": {"agree": 2, "disagree": 0, "too_close_to_tell": 1}, "mean_difference": 0.0, "mean_absolute_difference_as_percent_of_the_mean_size": 0.0, "mean_absolute_difference_in_changes_between_members_as_percent_of_their_mean_size": 0.0}}}, {"quantity": "the change in the gap between the host's band edges, at the undoped lattice, in eV", "methods_and_checks": ["Plane-wave PAW calculations in VASP 6.6.1 (our patched build) of ordered supercells with the undoped lattice, on r²SCAN's structures (with rVV10 in a layered host), with no spin–orbit coupling. Our own script unfolds their bands onto the host's. None of these functionals has the carriers' dynamical screening, which narrows a real doped crystal's gap, and only the hybrid has part of their exchange. The gap's narrowing by carriers missed our check: for Si in β-Ga₂O₃ and Zn in GaAs, HSE06 gave only about 12% of that inferred from measurements, and the meta-GGAs about 5%. For 11 isovalent dopants in tetrahedral hosts and In₂O₃, HSE06's change of gap, with the lattice free, always had the measured sign, and a median error of 0.02 eV, or 18% (15 to 34% in the meta-GGAs). It missed our check on the differences between one host's dopants. The array's shape matters. For 147 dopants in two shapes of cell, scaled to one concentration, r²SCAN's change of gap differed by a median of 0.012 eV (28% of it), and for one in ten by over 0.04 eV, or more than its own size. The edges are the host's own, at Γ and at 0.58 of the way from Γ to K, and each is the mean of any states that the dopant splits, at one k-point of the cell. Its own states, a split-off one or another valley may lie further into the gap."], "members": [{"member": "V", "note": "In r²SCAN and LAK it mixes so much with the band that its mass is rough.", "r²SCAN": -0.024, "LAK": -0.03}, {"member": "Nb", "r²SCAN": -0.015, "TASK": -0.021, "LAK": -0.018}, {"member": "Ta", "r²SCAN": -0.015, "TASK": -0.022, "LAK": -0.017}, {"member": "Re", "note": "It lowers its site's symmetry to the point group mm2. Another site or form lies close, and the other methods might prefer it. In r²SCAN, TASK and LAK it has a moment. In r²SCAN, TASK and LAK other states lie between the host's edges, so the cell's own gap is narrower.", "r²SCAN": 0.008, "TASK": 0.004, "LAK": 0.009}], "agreement": {"margin": 0.01, "all methods": {"on_each_member's_sign": {"agree": 3, "disagree": 0, "too_close_to_tell": 1}, "on_each_pair's_order": {"agree": 3, "disagree": 0, "too_close_to_tell": 3}}, "LAK against r²SCAN": {"on_each_member's_sign": {"agree": 3, "disagree": 0, "too_close_to_tell": 1}, "on_each_pair's_order": {"agree": 3, "disagree": 0, "too_close_to_tell": 3}, "mean_difference": -0.0025, "mean_absolute_difference_as_percent_of_the_mean_size": 19.4, "mean_absolute_difference_in_changes_between_members_as_percent_of_their_mean_size": 22.9}, "TASK against r²SCAN": {"on_each_member's_sign": {"agree": 2, "disagree": 0, "too_close_to_tell": 1}, "on_each_pair's_order": {"agree": 2, "disagree": 0, "too_close_to_tell": 1}, "mean_difference": -0.00567, "mean_absolute_difference_as_percent_of_the_mean_size": 44.7, "mean_absolute_difference_in_changes_between_members_as_percent_of_their_mean_size": 13.0}}}, {"quantity": "the Fermi level's depth into the valence band, in eV", "methods_and_checks": ["Plane-wave PAW calculations in VASP 6.6.1 (our patched build) of ordered supercells with the undoped lattice, on r²SCAN's structures (with rVV10 in a layered host), with no spin–orbit coupling. Our own script unfolds their bands onto the host's. The rise of the absorption edge, or of the Fermi level over the valence edge, missed our check: for 10 donors in oxides and GaN, HSE06's was always above the measured one, by a median of 0.24 eV, or 82%, and the meta-GGAs' by 0.23 to 0.29 eV. It had the right order in 39 of the 41 pairs of one lab's samples that differ by over 0.05 eV. Between two shapes of cell, for 120 donors and acceptors in r²SCAN, the dopant's effect on the Fermi level differed by a median of 0.006 eV (2% of its depth), and for one in ten by over 0.04 eV (9%). Its effect on the mass differed by under 4% of the mass for nine in ten. "], "members": [{"member": "V", "note": "In r²SCAN and LAK it mixes so much with the band that its mass is rough.", "r²SCAN": 0.075, "LAK": 0.05}, {"member": "Nb", "r²SCAN": 0.084, "TASK": 0.077, "LAK": 0.07}, {"member": "Ta", "r²SCAN": 0.082, "TASK": 0.074, "LAK": 0.068}], "agreement": {"margin": 0.03, "all methods": {"on_each_member's_sign": {"agree": 3, "disagree": 0}, "on_each_pair's_order": {"agree": 0, "disagree": 0, "too_close_to_tell": 3}}, "LAK against r²SCAN": {"on_each_member's_sign": {"agree": 3, "disagree": 0}, "on_each_pair's_order": {"agree": 0, "disagree": 0, "too_close_to_tell": 3}, "mean_difference": -0.0177, "mean_absolute_difference_as_percent_of_the_mean_size": 22.0, "mean_absolute_difference_in_changes_between_members_as_percent_of_their_mean_size": null}, "TASK against r²SCAN": {"on_each_member's_sign": {"agree": 2, "disagree": 0}, "on_each_pair's_order": {"agree": 0, "disagree": 0, "too_close_to_tell": 1}, "mean_difference": -0.0075, "mean_absolute_difference_as_percent_of_the_mean_size": 9.0, "mean_absolute_difference_in_changes_between_members_as_percent_of_their_mean_size": null}}}, {"quantity": "the holes' optical mass, in free electron masses", "methods_and_checks": ["Plane-wave PAW calculations in VASP 6.6.1 (our patched build) of ordered supercells with the undoped lattice, on r²SCAN's structures (with rVV10 in a layered host), with no spin–orbit coupling. Our own script unfolds their bands onto the host's. The masses missed our check against measured plasma energies: for 10 pairs of host and dopant, HSE06's median error was 32%, and the meta-GGAs' 19 to 34%. In HSE06, Mo in In₂O₃ got no mass, and counts as a miss. P in Ge was within 1%, Sn in In₂O₃ about 10% too light, C in GaAs 45% too heavy, and Nb in SrTiO₃ 65% too light. Two labs' masses for Al in ZnO themselves differ by a factor of 1.8. Between two shapes of cell, for 120 donors and acceptors in r²SCAN, the dopant's effect on the Fermi level differed by a median of 0.006 eV (2% of its depth), and for one in ten by over 0.04 eV (9%). Its effect on the mass differed by under 4% of the mass for nine in ten."], "members": [{"member": "V", "note": "In r²SCAN and LAK it mixes so much with the band that its mass is rough.", "r²SCAN": 1.44, "LAK": 1.42}, {"member": "Nb", "r²SCAN": 1.36, "TASK": 1.15, "LAK": 1.19}, {"member": "Ta", "r²SCAN": 1.38, "TASK": 1.18, "LAK": 1.21}], "agreement": {"margin": 0.1, "all methods": {"on_each_member's_sign": {"agree": 3, "disagree": 0}, "on_each_pair's_order": {"agree": 0, "disagree": 0, "too_close_to_tell": 3}}, "LAK against r²SCAN": {"on_each_member's_sign": {"agree": 3, "disagree": 0}, "on_each_pair's_order": {"agree": 0, "disagree": 0, "too_close_to_tell": 3}, "mean_difference": -0.12, "mean_absolute_difference_as_percent_of_the_mean_size": 8.6, "mean_absolute_difference_in_changes_between_members_as_percent_of_their_mean_size": null}, "TASK against r²SCAN": {"on_each_member's_sign": {"agree": 2, "disagree": 0}, "on_each_pair's_order": {"agree": 0, "disagree": 0, "too_close_to_tell": 1}, "mean_difference": -0.205, "mean_absolute_difference_as_percent_of_the_mean_size": 15.0, "mean_absolute_difference_in_changes_between_members_as_percent_of_their_mean_size": null}}}, {"quantity": "the holes' optical mass over that of the undoped host's rigid bands with as many, less one, in %", "methods_and_checks": ["Plane-wave PAW calculations in VASP 6.6.1 (our patched build) of ordered supercells with the undoped lattice, on r²SCAN's structures (with rVV10 in a layered host), with no spin–orbit coupling. Our own script unfolds their bands onto the host's. Between two shapes of cell, for 120 donors and acceptors in r²SCAN, the dopant's effect on the Fermi level differed by a median of 0.006 eV (2% of its depth), and for one in ten by over 0.04 eV (9%). Its effect on the mass differed by under 4% of the mass for nine in ten."], "members": [{"member": "V", "note": "In r²SCAN and LAK it mixes so much with the band that its mass is rough.", "r²SCAN": 12.0, "LAK": 25.0}, {"member": "Nb", "r²SCAN": 5.0, "TASK": 5.0, "LAK": 5.0}, {"member": "Ta", "r²SCAN": 7.0, "TASK": 8.0, "LAK": 7.0}], "agreement": {"margin": 8.0, "all methods": {"on_each_member's_sign": {"agree": 1, "disagree": 0, "too_close_to_tell": 2}, "on_each_pair's_order": {"agree": 0, "disagree": 0, "too_close_to_tell": 3}}, "LAK against r²SCAN": {"on_each_member's_sign": {"agree": 1, "disagree": 0, "too_close_to_tell": 2}, "on_each_pair's_order": {"agree": 0, "disagree": 0, "too_close_to_tell": 3}, "mean_difference": 4.33, "mean_absolute_difference_as_percent_of_the_mean_size": null, "mean_absolute_difference_in_changes_between_members_as_percent_of_their_mean_size": null}, "TASK against r²SCAN": {"on_each_member's_sign": {"agree": 0, "disagree": 0, "too_close_to_tell": 2}, "on_each_pair's_order": {"agree": 0, "disagree": 0, "too_close_to_tell": 1}, "mean_difference": 0.5, "mean_absolute_difference_as_percent_of_the_mean_size": null, "mean_absolute_difference_in_changes_between_members_as_percent_of_their_mean_size": null}}}, {"quantity": "the scattering potential for holes, in eV Å³", "methods_and_checks": ["Plane-wave PAW calculations in VASP 6.6.1 (our patched build) of ordered supercells with the undoped lattice, on r²SCAN's structures (with rVV10 in a layered host), with no spin–orbit coupling. Our own script unfolds their bands onto the host's. The array folds host states near the valence edge onto each other, and the dopant's self-consistent potential mixes them. The scattering potential is the root-mean-square matrix element between those that first become nearly level, about 0.10 eV from the edge and 1.08 Å⁻¹ apart, times the cell's volume. Where a second band is nearly level at the same wavevector, the mean includes the element with it too, which may be zero by symmetry. In the Born approximation the rate of scattering between them goes as its square. It isn't a mobility, and says nothing of scattering between other states. It's left out where the dopant mixes them strongly with further levels. It hasn't been checked against measurements."], "members": [{"member": "V", "note": "In r²SCAN and LAK it mixes so much with the band that its mass is rough.", "r²SCAN": 37.0}, {"member": "Nb", "r²SCAN": 23.0, "TASK": 27.0, "LAK": 23.0}, {"member": "Ta", "r²SCAN": 30.0, "TASK": 36.0, "LAK": 31.0}], "agreement": {"margin": 10.0, "all methods": {"on_each_member's_sign": {"agree": 2, "disagree": 0}, "on_each_pair's_order": {"agree": 0, "disagree": 0, "too_close_to_tell": 1}}, "TASK against r²SCAN": {"on_each_member's_sign": {"agree": 2, "disagree": 0}, "on_each_pair's_order": {"agree": 0, "disagree": 0, "too_close_to_tell": 1}, "mean_difference": 5.0, "mean_absolute_difference_as_percent_of_the_mean_size": 18.9, "mean_absolute_difference_in_changes_between_members_as_percent_of_their_mean_size": null}, "LAK against r²SCAN": {"on_each_member's_sign": {"agree": 2, "disagree": 0}, "on_each_pair's_order": {"agree": 0, "disagree": 0, "too_close_to_tell": 1}, "mean_difference": 0.5, "mean_absolute_difference_as_percent_of_the_mean_size": 1.9, "mean_absolute_difference_in_changes_between_members_as_percent_of_their_mean_size": null}}}]}